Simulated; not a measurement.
{"formula": "La4CoNi2", "space_group": "C2/m", "property": "Bader charges", "method": {"name": "r²SCAN, with Bader's analysis of the density", "program": "our DFT code", "known_error": "In our tests on over 100 crystals, our DFT code's and VASP's mean charges of an element differed by 0.01 e in the median, and by about 0.3 e at most, in perchlorates, where our DFT code's match a calculation with all the electrons."}, "notes": ["Sites are numbered by element in the order of the structure's list, and are given only where an element's atoms differ by 0.05 e or more.", "A Bader charge is not an oxidation state: in a salt it's usually smaller, and in an alloy it also counts how the atoms share the space.", "Our own script averages the atoms' charges, and gives any maximum of the density on a bond between two like atoms of a non-metal or metalloid to those atoms.", "Electrons between the atoms, as in an electride, count as an atom's unless the density has a maximum there.", "The remaining notes are on the crystal's structure and ground state.", "r²SCAN puts the magnetic metals Cr, Fe and Co too low in energy beside many of their compounds, so one that has been made can seem unstable, most of all where that element is among its competing phases."], "caution": "The crystal's structure or ground state is in some doubt; see the notes after the results.", "structure": {"cell": {"a": 13.931, "b": 4.245, "c": 7.154, "beta": 120.71}, "sites": [["La", "4i", 0.1514, 0, 0.7792], ["La", "4i", 0.404, 0, 0.7139], ["Co", "2a", 0, 0, 0], ["Ni", "4i", 0.2073, 0, 0.2123]], "relaxed_in": "r²SCAN", "starting_structure": "a calculated one from the Alexandria database"}, "values": {"mean_charges_e": {"La": 0.92, "Co": -1.11, "Ni": -1.28}, "charges_of_unlike_sites_e": {"La1": 0.88, "La2": 0.95}, "mean_basin_volumes_Å3": {"La": 28.4, "Co": 21.4, "Ni": 23.5}}, "ground_state": {"method": "r²SCAN", "program": "our DFT code", "energy_above_hull_meV_per_atom": 83, "magnetic_order": "antiferromagnetic", "kind_of_order_is_decided_in_this_method": false}, "notes_on_the_results": {"notes": ["The remaining notes are on the crystal's structure and ground state.", "The magnetic order is undecided, since the lowest states are too close to rank with confidence. Only some starts reach its moments, and DFT often gives such a metal moments that the real one lacks, so this one's may not be real."]}, "run_times": {"this_property": ["Our DFT code, r²SCAN single point with Bader charges (28 atoms, 144 k-points, spin-polarised): 41 min on 32 vCPUs (Intel Xeon)."]}}